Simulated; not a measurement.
{"formula": "Ce2Pt4Si2P", "space_group": "Cm", "property": "orbital make-up of the electronic states", "method": {"name": "r²SCAN, with Löwdin's projections of the states", "program": "our DFT code", "known_error": "In our tests on 61 crystals, our DFT code and VASP agreed within 0.05 eV on a centre and 1 point on a share nine times in ten, but another choice of orbitals often changes a share by 10 to 60% of itself, and typically moves a centre by 0.1 eV, or by 0.3 for an early metal's d and 0.7 for a metal's p."}, "notes": ["Our DFT code projects the states on free atoms' orbitals, made orthogonal by Löwdin's method, and our own script averages over energy, so counts and shares are approximate.", "A shell's centre is the mean energy of the middle 80% of its filled states, over all its element's atoms, and its marks are the means around their 10% and 90% points. Its count includes its share of the bonds, so a formally empty shell has one too.", "Energies are from the Fermi level, and states are counted down to −12 eV, or −17 for Ce 5d, Si 3p and P 3p. A shell may have gaps between its marks, so its centre is a mean and needn't be a level. Weight in a distant band can pull a mark far out, and the centre too.", "Densities of states are of both spins, and are converged to about 5%, except beside narrow peaks and in dips. Those at the Fermi level are averaged over about 0.1 eV, so beside a steep edge they take in its tail.", "The rest of the states lies in shells that aren't named, such as most elements' outer s, or in no orbital, as between the atoms. Most metals' empty p shells aren't projected on, so their neighbours' counts and shares take in part of that weight.", "The d shell of Ce is wide enough to take in part of the neighbours' states, so its weight in the filled states and at the Fermi level can be too high.", "These states are calculated without spin–orbit coupling, which would split Ce 4f and Pt 5d.", "The remaining notes are on the crystal's structure and ground state.", "r²SCAN leaves the 4f electron of trivalent Ce at the Fermi level, which can make an insulator a metal. A partly filled 4f shell has several states in r²SCAN, and a calculation can end in one that is up to 0.1 eV per atom above the lowest.", "r²SCAN can give a metal moments that are too large, or that the real one lacks, and can choose the wrong order."], "structure": {"cell": {"a": 19.688, "b": 4.19, "c": 8.415, "beta": 102.34}, "sites": [["Ce", "2a", 0, 0, 0], ["Ce", "2a", 0.0021, 0, 0.5013], ["Ce", "2a", 0.2615, 0, 0.631], ["Ce", "2a", 0.2645, 0, 0.1322], ["Pt", "2a", 0.1333, 0, 0.2958], ["Pt", "2a", 0.1329, 0, 0.8375], ["Pt", "2a", 0.4373, 0, 0.2215], ["Pt", "2a", 0.4368, 0, 0.7159], ["Pt", "2a", 0.6304, 0, 0.0653], ["Pt", "2a", 0.6305, 0, 0.5653], ["Pt", "2a", 0.8258, 0, 0.9128], ["Pt", "2a", 0.8266, 0, 0.4136], ["Si", "2a", 0.5613, 0, 0.2824], ["Si", "2a", 0.5609, 0, 0.7789], ["Si", "2a", 0.7025, 0, 0.3531], ["Si", "2a", 0.702, 0, 0.8493], ["P", "2a", 0.8822, 0, 0.1908], ["P", "2a", 0.8818, 0, 0.6914]], "relaxed_in": "r²SCAN", "starting_structure": "a calculated one, made by putting other elements into a structure from the Materials Project or the Crystallography Open Database and relaxing it with the learned potential PET-OMat"}, "values": {"filled_shells": {"Ce 5d": {"electrons_per_atom": 2.2, "centre_eV": -3.24, "lower_mark_eV": -7.9, "upper_mark_eV": -0.6}, "Ce 4f": {"electrons_per_atom": 1.2, "centre_eV": -0.49, "lower_mark_eV": -2.6, "upper_mark_eV": -0.1}, "Pt 5d": {"electrons_per_atom": 8.9, "centre_eV": -3.96, "lower_mark_eV": -6.1, "upper_mark_eV": -2.1}, "Si 3p": {"electrons_per_atom": 2.8, "centre_eV": -4.09, "lower_mark_eV": -7.3, "upper_mark_eV": -0.8}, "P 3p": {"electrons_per_atom": 3.7, "centre_eV": -4.62, "lower_mark_eV": -6.8, "upper_mark_eV": -1.2}}, "states_at_the_fermi_level_per_eV_per_atom": 0.53, "mean_states_per_eV_per_atom_in_ranges_from_the_fermi_level": {"−1.5 to 0 eV": 0.58, "−0.3 to 0 eV": 0.8, "0 to 0.3 eV": 0.51, "0 to 1.5 eV": 1.55}, "shares_at_the_fermi_level_percent": {"Ce 4f": 41, "Pt 5d": 22, "Ce 5d": 16, "Si 3p": 11, "P 3p": 3, "the rest": 8}, "states_at_the_fermi_level_per_eV_per_atom_of_its_element": {"Ce 5d": 0.37, "Ce 4f": 0.96, "Pt 5d": 0.25, "Si 3p": 0.27, "P 3p": 0.12}}, "ground_state": {"method": "r²SCAN", "program": "our DFT code", "energy_above_hull_meV_per_atom": 2, "magnetic_order": "ferrimagnetic", "kind_of_order_is_decided_in_this_method": false}, "notes_on_the_results": {"notes": ["Within 1.5 eV of the Fermi level the density of states, per eV and atom and averaged over about 0.1 eV, is highest (4.72) at +1.45 eV. Within 1.5 eV of the Fermi level it is lowest (0.28) at −0.75 eV.", "The remaining notes are on the crystal's structure and ground state.", "The crystal's relaxation began in space group I-4m2 with 9 atoms in the primitive cell, and didn't keep that symmetry.", "Against the structure on which the magnetic orders were first compared, the lowest one's relaxation shifts atoms by up to 0.18 Å."]}, "run_times": {"this_property": ["Our DFT code, r²SCAN single point with density of states, with its SCF unconverged (18 atoms, 405 k-points, 2,048-point k-mesh for the density of states, spin-polarised): 11 min on 16 vCPUs (AMD EPYC).", "Our DFT code, r²SCAN single point with density of states (18 atoms, 405 k-points, 2,048-point k-mesh for the density of states, spin-polarised): 32 min on 32 vCPUs (Intel Xeon).", "Our DFT code, r²SCAN single point with density of states (18 atoms, 1,183 k-points, 2,048-point k-mesh for the density of states, spin-polarised): 60 min on 16 vCPUs (AMD EPYC).", "Together these used 36 vCPU-hours."]}}